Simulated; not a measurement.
{"series": "Permittivity and gap: anatase TiO₂ with 1 Si for Ti in 8 formula units, as a (001) film under biaxial strain", "what_changes": "the strain", "about": "These values are gathered from the members' own records, and the series may have further members that aren't given here. A pair of members is compared in the methods that have both. The methods disagree on it if two put it in opposite orders, each by more than any stated margin, and it's otherwise too close to tell if one is within that margin. Signs are counted likewise. A percentage is null where the mean size is within the margin. Agreement between methods doesn't show that they're right.", "quantities": [{"quantity": "1000 over the static permittivity normal to the film", "methods_and_checks": ["DFT in VASP at 0 K, in small ordered cells, from structures that the learned potential PET-MAD proposed. Each functional has its own relaxations. A ferroelectric cell's permittivity is that of one frozen domain. So a dopant or strain that makes it more polar can lower it here, and yet raise it at room temperature, by bringing the Curie point nearer. No such permittivity has a check against measurements. Of the checks against measurements that bear on such cells, r²SCAN+rVV10 passed 1 and missed 4, as the members' records say. It missed the check of changes with doping and alloying. A doped cell is one arrangement in one shape of cell, either of which can decide the sign of a change."], "members": [{"member": "−2%", "note": "Its own record lists a doubt.", "r²SCAN+rVV10": 39.1, "PBEsol": 38.8, "LDA": 42.2}, {"member": "0%", "r²SCAN+rVV10": 41.9, "PBEsol": 39.7, "LDA": 42.1}, {"member": "+2%", "r²SCAN+rVV10": 43.4, "PBEsol": 41.1, "LDA": 43.5}], "agreement": {"margin": 0.5, "all methods": {"on_each_member's_sign": {"agree": 3, "disagree": 0}, "on_each_pair's_order": {"agree": 2, "disagree": 0, "too_close_to_tell": 1}}, "PBEsol against r²SCAN+rVV10": {"on_each_member's_sign": {"agree": 3, "disagree": 0}, "on_each_pair's_order": {"agree": 3, "disagree": 0}, "mean_difference": -1.6, "mean_absolute_difference_as_percent_of_the_mean_size": 3.9, "mean_absolute_difference_in_changes_between_members_as_percent_of_their_mean_size": 46.5}, "LDA against r²SCAN+rVV10": {"on_each_member's_sign": {"agree": 3, "disagree": 0}, "on_each_pair's_order": {"agree": 2, "disagree": 0, "too_close_to_tell": 1}, "mean_difference": 1.13, "mean_absolute_difference_as_percent_of_the_mean_size": 2.7, "mean_absolute_difference_in_changes_between_members_as_percent_of_their_mean_size": 69.8}}}, {"quantity": "1000 over the mean static permittivity", "methods_and_checks": ["DFT in VASP at 0 K, in small ordered cells, from structures that the learned potential PET-MAD proposed. Each functional has its own relaxations. A ferroelectric cell's permittivity is that of one frozen domain. So a dopant or strain that makes it more polar can lower it here, and yet raise it at room temperature, by bringing the Curie point nearer. No such permittivity has a check against measurements. Of the checks against measurements that bear on such cells, r²SCAN+rVV10 passed 1 and missed 4, as the members' records say. It missed the check of changes with doping and alloying. A doped cell is one arrangement in one shape of cell, either of which can decide the sign of a change."], "members": [{"member": "−2%", "note": "Its own record lists a doubt.", "r²SCAN+rVV10": 33.7, "PBEsol": 32.7, "LDA": 36.9}, {"member": "0%", "r²SCAN+rVV10": 27.3, "PBEsol": 25.7, "LDA": 29.3}, {"member": "+2%", "r²SCAN+rVV10": 13.6, "PBEsol": 13.1, "LDA": 19.7}], "agreement": {"margin": 0.5, "all methods": {"on_each_member's_sign": {"agree": 3, "disagree": 0}, "on_each_pair's_order": {"agree": 3, "disagree": 0}}, "PBEsol against r²SCAN+rVV10": {"on_each_member's_sign": {"agree": 3, "disagree": 0}, "on_each_pair's_order": {"agree": 3, "disagree": 0}, "mean_difference": -1.03, "mean_absolute_difference_as_percent_of_the_mean_size": 4.2, "mean_absolute_difference_in_changes_between_members_as_percent_of_their_mean_size": 5.5}, "LDA against r²SCAN+rVV10": {"on_each_member's_sign": {"agree": 3, "disagree": 0}, "on_each_pair's_order": {"agree": 3, "disagree": 0}, "mean_difference": 3.77, "mean_absolute_difference_as_percent_of_the_mean_size": 15.1, "mean_absolute_difference_in_changes_between_members_as_percent_of_their_mean_size": 20.4}}}, {"quantity": "the permittivity between fields of ±1 MV/cm normal to the film", "methods_and_checks": ["DFT in VASP at 0 K, in small ordered cells, from structures that the learned potential PET-MAD proposed. Each functional has its own relaxations. Of the checks against measurements that bear on such cells, r²SCAN+rVV10 passed none and missed 1, as the members' records say. A doped cell is one arrangement in one shape of cell, either of which can decide the sign of a change."], "members": [{"member": "−2%", "note": "Its own record lists a doubt.", "r²SCAN+rVV10": 26.3, "PBEsol": 25.8, "LDA": 23.7}, {"member": "0%", "r²SCAN+rVV10": 23.9, "PBEsol": 25.2, "LDA": 23.8}, {"member": "+2%", "r²SCAN+rVV10": 23.0, "PBEsol": 24.3, "LDA": 23.0}], "agreement": {"margin": 0.7, "all methods": {"on_each_member's_sign": {"agree": 3, "disagree": 0}, "on_each_pair's_order": {"agree": 1, "disagree": 0, "too_close_to_tell": 2}}, "PBEsol against r²SCAN+rVV10": {"on_each_member's_sign": {"agree": 3, "disagree": 0}, "on_each_pair's_order": {"agree": 2, "disagree": 0, "too_close_to_tell": 1}, "mean_difference": 0.7, "mean_absolute_difference_as_percent_of_the_mean_size": 4.2, "mean_absolute_difference_in_changes_between_members_as_percent_of_their_mean_size": 54.5}, "LDA against r²SCAN+rVV10": {"on_each_member's_sign": {"agree": 3, "disagree": 0}, "on_each_pair's_order": {"agree": 1, "disagree": 0, "too_close_to_tell": 2}, "mean_difference": -0.9, "mean_absolute_difference_as_percent_of_the_mean_size": 3.7, "mean_absolute_difference_in_changes_between_members_as_percent_of_their_mean_size": 78.8}}}, {"quantity": "the gap, in eV", "methods_and_checks": ["DFT in VASP at 0 K, in small ordered cells, from structures that the learned potential PET-MAD proposed. Each functional has its own relaxations, but for the hybrids and any G₀W₀, which are on the r²SCAN+rVV10 structures. Of the checks against measurements that bear on such cells, HSE06 passed 1 and missed none, as the members' records say. A doped cell is one arrangement in one shape of cell, either of which can decide the sign of a change."], "members": [{"member": "−2%", "note": "Its own record lists a doubt.", "r²SCAN+rVV10": 2.32, "PBEsol": 1.96, "LDA": 2.05, "HSE06": 3.48, "dielectric-dependent hybrid": 3.39}, {"member": "0%", "r²SCAN+rVV10": 2.18, "PBEsol": 1.81, "LDA": 1.77, "HSE06": 3.34, "dielectric-dependent hybrid": 3.23}, {"member": "+2%", "r²SCAN+rVV10": 2.09, "PBEsol": 1.72, "LDA": 1.66, "HSE06": 3.24, "dielectric-dependent hybrid": 3.13}], "agreement": {"margin": 0.02, "all methods": {"on_each_member's_sign": {"agree": 3, "disagree": 0}, "on_each_pair's_order": {"agree": 3, "disagree": 0}}, "PBEsol against r²SCAN+rVV10": {"on_each_member's_sign": {"agree": 3, "disagree": 0}, "on_each_pair's_order": {"agree": 3, "disagree": 0}, "mean_difference": -0.367, "mean_absolute_difference_as_percent_of_the_mean_size": 16.7, "mean_absolute_difference_in_changes_between_members_as_percent_of_their_mean_size": 4.3}, "LDA against r²SCAN+rVV10": {"on_each_member's_sign": {"agree": 3, "disagree": 0}, "on_each_pair's_order": {"agree": 3, "disagree": 0}, "mean_difference": -0.37, "mean_absolute_difference_as_percent_of_the_mean_size": 16.8, "mean_absolute_difference_in_changes_between_members_as_percent_of_their_mean_size": 69.6}, "HSE06 against r²SCAN+rVV10": {"on_each_member's_sign": {"agree": 3, "disagree": 0}, "on_each_pair's_order": {"agree": 3, "disagree": 0}, "mean_difference": 1.16, "mean_absolute_difference_as_percent_of_the_mean_size": 52.7, "mean_absolute_difference_in_changes_between_members_as_percent_of_their_mean_size": 4.3}, "dielectric-dependent hybrid against r²SCAN+rVV10": {"on_each_member's_sign": {"agree": 3, "disagree": 0}, "on_each_pair's_order": {"agree": 3, "disagree": 0}, "mean_difference": 1.05, "mean_absolute_difference_as_percent_of_the_mean_size": 48.0, "mean_absolute_difference_in_changes_between_members_as_percent_of_their_mean_size": 13.0}}}]}